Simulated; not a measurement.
{"formula": "NaTl2In3Cl6", "space_group": "C2/m", "property": "spin–orbit splittings at the band edges", "method": {"name": "r²SCAN with spin–orbit coupling", "program": "dft", "known_error": "In our tests on 11 semiconductors with no atom heavier than tellurium, r²SCAN's split-off energies were typically 5% under the measured ones (in Carrier and Wei, arXiv:cond-mat/0403409), while its gaps are usually too narrow, and its spin splittings have had only one test against measurement (Sakano et al., arXiv:1205.3005)."}, "notes": ["The bands, and so the gap, were made self-consistent with spin–orbit coupling, with no atom moved.", "The crystal has an inversion, which with time reversal keeps every level twofold, so no band's spins are split.", "Coordinates of k are in the reciprocal axes of the conventional cell.", "The remaining notes are on the crystal's structure and ground state.", "Without spin–orbit coupling, the gap in r²SCAN+rVV10 of a halide of Tl or Pb is typically about 10% too narrow."], "structure": {"cell": {"a": 7.983, "b": 11.653, "c": 7.527, "beta": 103.17}, "sites": [["Na", "2a", 0, 0, 0], ["Tl", "4g", 0, 0.3499, 0], ["In", "2d", 0, 0.5, 0.5], ["In", "4h", 0, 0.1911, 0.5], ["Cl", "4i", 0.1919, 0, 0.6978], ["Cl", "8j", 0.2034, 0.1574, 0.2079]], "relaxed_in": "r²SCAN+rVV10", "starting_structure": "a calculated one from the Alexandria database"}, "values": {"r²SCAN_gap_without_the_coupling_eV": 1.73, "r²SCAN_gap_with_the_coupling_eV": 1.64, "valence_top_at": "zone-boundary point k = (0.5, 0.5, −0.5)", "conduction_bottom_at": "Γ", "valence_spin_splitting_meV": 0, "valence_spin_splitting_coefficient_α_eV_Å": 0, "conduction_spin_splitting_meV": 0, "conduction_spin_splitting_coefficient_α_eV_Å": 0}, "ground_state": {"method": "r²SCAN+rVV10", "program": "dft", "energy_above_hull_meV_per_atom": 67, "magnetic_order": "none"}, "notes_on_the_results": {"notes": ["Without the coupling, neither edge is a threefold level that lies clear of the other bands, so no split-off energy is given."]}, "run_times": {"this_property": ["r²SCAN single point, 2 runs (12 atoms): 15 s (24 k-points) and 40 s (135 k-points) on 4 vCPUs (Intel Xeon).", "r²SCAN single point with band energies (12 atoms, 24 k-points, bands at 77 k-points): 12 s on 16 vCPUs (Intel Xeon).", "r²SCAN single point with band energies (12 atoms, 24 k-points, bands at 13 k-points): 10 s on 4 vCPUs (Intel Xeon).", "r²SCAN+SOC single point with band energies (12 atoms, 24 k-points, with a search for the band edges over many further k-points): 43 s on 16 vCPUs (Intel Xeon).", "Together these used 19 vCPU-minutes."]}}